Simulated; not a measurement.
{"formula": "MgAlO(PO4)", "space_group": "P2_1/c", "property": "band gap", "method": {"name": "HSE06, without phonons or spin–orbit coupling, but for the values that name the coupling", "program": "dft"}, "notes": ["HSE06's band edges were sought on its k-mesh, at points where the ground state's bands lie at or near their edges, and where its own levels pointed to a narrower gap. So a place that symmetry doesn't fix is usually taken from those bands, and is only rough.", "Coordinates of k are in the reciprocal axes of the conventional cell."], "values": {"band_gap_eV": 6.97, "gap_type": "indirect", "valence_top_at": "near k = (0.5, 0.28, 0)", "conduction_bottom_at": "Γ", "least_direct_gap_eV": 7.02, "least_direct_gap_at": "Γ", "band_gap_with_spin_orbit_eV": 6.97}, "structure": {"cell": {"a": 7.124, "b": 10.326, "c": 5.263, "beta": 90.32}, "sites": [["Mg", "4e", 0.0205, 0.1426, 0.0927], ["Al", "4e", 0.3597, 0.1705, 0.6757], ["P", "4e", 0.2208, 0.5936, 0.913], ["O", "4e", 0.0896, 0.6849, 0.0599], ["O", "4e", 0.1164, 0.5397, 0.6797], ["O", "4e", 0.2712, 0.21, 0.9725], ["O", "4e", 0.2782, 0.0166, 0.5916], ["O", "4e", 0.3957, 0.6672, 0.8281]], "relaxed_in": "r²SCAN", "starting_structure": "a calculated one from the Materials Project"}, "ground_state": {"method": "r²SCAN", "program": "dft", "energy_above_hull_meV_per_atom": 1, "band_gap_eV": 5.82, "magnetic_order": "none"}, "notes_on_the_results": {"notes": ["Spin–orbit coupling doesn't change the gap in r²SCAN on this structure, and so is taken not to change HSE06's."], "on_the_method": {"known_error": "In our tests on 19 crystals other than halides to which it gave over 6 eV, HSE06 missed the measured gap, mostly an edge of absorption, by 0.65 eV on average, and was usually too narrow."}}, "run_times": {"this_property": ["HSE06 single point with band energies (32 atoms, 18 k-points, bands at 1 k-point): 79 s on 16 vCPUs (AMD EPYC).", "r²SCAN+SOC single point with band energies (32 atoms, 36 k-points, with a search for the band edges over many further k-points): 11 min on 16 vCPUs (AMD EPYC).", "Together these used 3.2 vCPU-hours.", "Of these, the runs added for a study of the band edges with spin–orbit coupling (methods run: r²SCAN+SOC) used 2.9 vCPU-hours.", "A calculation may also rest on runs that weren't added for it."]}}